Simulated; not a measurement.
{"formula": "Nd2Co7B3", "space_group": "P6/mmm", "property": "magnetic ground state among collinear orders", "method": {"name": "r²SCAN", "program": "our DFT code", "known_error": "On metals of V to Ni other than oxides and halides in our tests, it told rightly whether a magnet has a net moment or is an antiferromagnet in 82 of 96, made strong magnets' net moments 14% too large on average, and gave moments to 13 of 22 that have no magnetic order. Its competing phases and elements may have used any of our builds. Put on one zero, their energies agreed within 0.13 meV per atom in nine of ten, but about one magnetic run in fifty ended in another state."}, "notes": ["The moments are spins alone, and a site's is that within a sphere whose radius is about 0.4 of its atom's shortest bond.", "A label such as Nd1 counts that element's sites, in the structure's order.", "Moments that are too large can reverse the polarisation's sign, as they do in iron.", "Nd is calculated as trivalent, with its 4f electrons held in the core, so their moment and levels are left out. Its PAW file is pslibrary's, regenerated with an added f projector that was set by agreement with VASP.", "r²SCAN puts the magnetic metals Cr, Fe and Co too low in energy beside many of their compounds, so one that has been made can seem unstable, most of all where that element is among its competing phases.", "In our tests r²SCAN made most magnetic metals' net moments too large, a few by over half. A weak moment can be several times too large, and even a large one may not be real."], "caution": "Some of these results are doubtful; see the notes after them.", "values": {"magnetic_order_without_4f_moments": "ferromagnetic", "kind_of_order_is_decided_in_this_method": true, "net_moment_without_4f_moments_μB_per_formula_unit": 5.43, "magnetisation_without_4f_moments_T": 0.44, "site_moments_without_4f_moments_μB": {"Nd1": -0.25, "Nd3": -0.13, "Co1": 1.96, "Co2": 1.33, "Co3": 0.18, "B2": -0.04}, "list_of_orders": [{"order": "parallel spins", "energy_meV_per_magnetic_atom": 0}, {"order": "spins opposed in none of the Co1–Co2 pairs at 2.45 Å and all of the Co2–Co2 pairs at 8.71 Å", "energy_meV_per_magnetic_atom": 6.1}, {"order": "spins opposed in 1/6 of the Co1–Co2 pairs at 2.45 Å and none of the Co2–Co2 pairs at 8.71 Å", "energy_meV_per_magnetic_atom": 41}, {"order": "spins opposed in all of the Co1–Co2 pairs at 2.45 Å and none of the Co2–Co2 pairs at 8.71 Å (1.2 μB on Co)", "energy_meV_per_magnetic_atom": 223}]}, "structure": {"cell": {"a": 5.128, "c": 12.599}, "sites": [["Nd", "1a", 0, 0, 0], ["Nd", "1b", 0, 0, 0.5], ["Nd", "2e", 0, 0, 0.2632], ["Co", "2c", "1/3", "2/3", 0], ["Co", "6i", 0.5, 0, 0.1545], ["Co", "6i", 0.5, 0, 0.3854], ["B", "2d", "1/3", "2/3", 0.5], ["B", "4h", "1/3", "2/3", 0.2709]], "relaxed_in": "r²SCAN", "starting_structure": "a measured one from the Crystallography Open Database"}, "ground_state": {"method": "r²SCAN", "program": "our DFT code", "energy_above_hull_meV_per_atom": 77}, "notes_on_the_results": {"notes": ["By their coarse meshes of k-points, the list's energies can be several meV off.", "The polarisation is averaged over about 0.1 eV, and is negative since it favours the minority spin.", "This is the lowest state found from 15 collinear starts. The list's distances and energies, per magnetic atom, are from rougher runs with fewer k-points, on the structure relaxed from parallel spins. With the two compared states relaxed and with the full k-points, the best other state lies 6.1 meV per magnetic atom higher. The list leaves out further states, from +56 up. The atoms that count as magnetic here are 4/7 of the Co."]}}